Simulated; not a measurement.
{"fragment": "MoO2Br", "formula": "MoO2Br", "face": "tetragonal MoSi₂(112)", "about": "Part of a network of reactions for the thermal atomic layer deposition of MoSi2 on itself. The slab was cut from the crystal at rev-vdW-DF2's lattice (a = 3.215, c = 7.867 Å), and is 8.3 Å thick, with its lowest 57% of atoms held and Si outermost. In rev-vdW-DF2 it had the lowest surface energy of 19 endings of 9 low-index faces that aren't polar, each in its smallest cell, at chemical potentials midway between those of the film's equilibria with its two neighbouring solids. In rev-vdW-DF2's tests of this slab with Cl, CO and an adatom, a finer k-mesh than the energies' moved an energy of adsorption by up to 0.02 eV (1.8%), a wider cell (where the site was the same) by 0.03 eV (2.3%), and more held layers by 0.09 eV (7.4%), where the percentages are of those energies' mean size. Its outer atoms shift off their symmetric places, in patterns that lie within 0.02 eV a cell of one another. The film is taken to be this form of the crystal, though it may grow in another, or be amorphous.", "method": "Plane-wave PAW DFT. rev-vdW-DF2 made the structures and vibrations, from starts that learned potentials proposed, and r²SCAN+rVV10, optB88-vdW and RPBE are single points on those structures. optB88-vdW is close kin to rev-vdW-DF2, so their agreement shows little, and RPBE has no dispersion, so it binds large fragments too weakly. A star marks what is adsorbed. Each fragment is alone in its cell on a clean face, where a film that grows is crowded and rough. Energies are electronic, with no zero-point energy unless they say so. The slab is Mo24Si60, with its lowest 48 atoms held, in a cell of 1.24 nm² by 25 Å, with a dipole correction. Its k-mesh is 2×2 shifted for structures and 3×3 for energies, which are extrapolated from a Gaussian smearing of 0.2 eV. Each energy had a search for lower electronic states. rev-vdW-DF2's also tested for a magnet, and the other methods have spin only where it found one. Free molecules and solids were relaxed in rev-vdW-DF2 too, in cells and meshes of their own, and each method has one cutoff for them and the slab. Atoms count as bonded within 1.22 times the sum of their covalent radii plus 0.1 Å, and hollows of different stacking aren't told apart. Wavenumbers are with the slab held still, so by the reduced mass the stretch of a bond to one of its atoms is too low, by up to about half where that atom is much the lighter.", "search": "The learned potential PET-MAD relaxed 112 starts, which were made by docking it at random sites. It then tried 64 changes to the lowest. Another learned potential relaxed 144 more starts. DFT relaxed 5 of the proposed structures.", "known_errors": ["Against 9 binding energies of H, O and small molecules on Ru, Rh and Ir, derived from measurements, the mean absolute error was 0.33 eV (29% of the mean size) in rev-vdW-DF2, 0.49 (43%) in r²SCAN+rVV10, 0.33 (29%) in optB88-vdW and 0.29 (25%) in RPBE. In rev-vdW-DF2, all of them were too strong. RPBE's error is mostly that of NH₃ and two alkanes, which it binds too weakly or not at all. In rev-vdW-DF2, 7 differences between them of over 0.2 eV (0.61 on average) were 25% off, and 100% had the right sign. So rev-vdW-DF2 missed our pass mark (0.2 eV and 25%, with differences under 50% off and 85% right in sign). Trends between faces are barely tested. No measured case had a halogen, a precursor or a large ligand, or was on Mo or a compound.", "In all 26 whole reactions that were checked against tabulated enthalpies (of metal halides, carbonyls and RuO₄), all four methods put the way from the gaseous precursor to the film too far uphill, by a mean 1.6 to 1.9 eV a molecule (47% to 57% of the mean size). Their spread doesn't show this error, and how it's shared among the steps is unknown.", "A random 75 early fragments were searched again, about three times as hard and from another seed. In rev-vdW-DF2 that found a state over 0.1 eV lower (3% of a mean formation energy) in 6 of them, by at most 0.8 eV. The larger ones among them had had about 50 to 65 starts on PET-MAD, where later ones have 112."], "first_starts_that_became_something_else_on_PET-MAD": {"MoO2* + Br*": 15, "MoOBr* + O*": 7, "MoO* + Br* + O*": 1}, "adsorption_energy_eV": {"reaction": "MoO2Br(g) → MoO2Br*", "unpaired_electrons_in_the_gas": 1, "rev-vdW-DF2": -4.9, "r²SCAN+rVV10": -5.29, "optB88-vdW": -4.85, "RPBE": -3.61, "range": "1.68 eV, 36% of their mean size (0.44 eV without RPBE)", "signs": "agree"}, "formation_energy_eV": {"reaction": "Mo(solid) + HBr(g) + 2 H2O(g) → MoO2Br* + 2.5 H2(g)", "rev-vdW-DF2": -3.18, "r²SCAN+rVV10": -3.42, "optB88-vdW": -3.45, "RPBE": -2.38, "range": "1.07 eV, 34% of their mean size (0.27 eV without RPBE)", "signs": "agree"}, "desorption": {"about": "Whole, by detailed balance with an ideal gas, assuming that every collision sticks with no barrier, on 15 sites a nm². It may react sooner. The adsorbate's atoms vibrate harmonically on a rigid slab, with imaginary modes and those under 50 cm⁻¹ raised to that, which understates the entropy of what is loosely bound.", "°C": [200, 300, 400], "rev-vdW-DF2_zero_point_change_on_adsorbing_eV": 0.04, "free_energy_of_adsorption_at_10_Pa_eV": {"rev-vdW-DF2": [-3.39, -3.09, -2.79], "r²SCAN+rVV10": [-3.78, -3.48, -3.18], "optB88-vdW": [-3.34, -3.04, -2.74], "RPBE": [-2.1, -1.8, -1.5]}, "log10_rate_constant_per_s": {"rev-vdW-DF2": [-32.4, -23.5, -17.2], "r²SCAN+rVV10": [-36.5, -26.9, -20.1], "optB88-vdW": [-31.9, -23.0, -16.9], "RPBE": [-18.6, -12.1, -7.6], "range": [17.9, 14.8, 12.5], "range_without_RPBE": [4.6, 3.9, 3.2]}}, "in_rev-vdW-DF2": {"bonded": "Mo to 2 Mo and 5 Si; O to 1 Si (×2)", "bonds_to_the_slab_Å": {"Mo1–Si(s)": [2.56, 2.61, 2.72, 2.88, 2.88], "Mo1–Mo(s)": [3.28, 3.29], "O3–Si(s)": [1.68], "O4–Si(s)": [1.68]}, "own_bonds_Å": {"Mo1–Br2": 2.53, "Mo1–O3": 1.94, "Mo1–O4": 1.94}, "bader_charge_e": -1.77, "bader_charges_e": {"Mo1": 1.29, "Br2": -0.45, "O3": -1.3, "O4": -1.3}, "work_function_eV": {"clean": 4.58, "with_it": 5.23}, "d_band_centre_of_the_bonded_atoms_when_clean_eV": -0.28, "largest_move_of_a_slab_atom_Å": 0.46, "wavenumbers_cm-1": "34 50 119 120 167 198 236 265 510 533 598 607", "poses_and_their_eV_above_it_on_the_structures_mesh": [["Mo to 2 Mo and 5 Si; O to 1 Si (×2)", 0.0], ["Mo to 2 Mo and 5 Si; Br to 1 Si; O to 1 Mo and 1 Si; O to 1 Si", 0.43]], "structure_Å": "Mo1 0.00 0.00 0.92; Br2 1.20 1.24 2.77; O3 0.71 -1.71 1.47; O4 -1.72 0.70 1.47; Si(s) -0.05 -0.04 -1.69; Mo(s) 2.40 -0.79 -1.18; Mo(s) -0.79 2.40 -1.18; Si(s) -1.65 -1.65 -0.47; Si(s) 1.58 1.55 -0.37; Si(s) 1.01 -2.56 0.05; Si(s) -2.56 1.01 0.05"}, "doubts": ["Some of these results are doubtful; see the notes after them."], "notes_on_the_results": {"doubts": ["It moves distant atoms of the slab by up to 0.41 Å, so its energy may include a change of the face itself."]}, "run_times": ["a search for a fragment's poses with the learned potential PET-MAD (88 atoms): 773 s on 16 vCPUs (AMD EPYC).", "relaxations with a learned potential, and not DFT (88 atoms): 24 s on one shared H100.", "rev-vdW-DF2 relaxation of a slab, 6 runs (84 to 88 atoms): 23 to 492 s each on 16 vCPUs (AMD EPYC).", "rev-vdW-DF2 single point on a slab, with a search for lower electronic states, 3 runs (84 to 88 atoms): 16 to 266 s each on 16 vCPUs (AMD EPYC).", "r²SCAN+rVV10 single point on a slab, with a search for lower electronic states, 2 runs (84 to 88 atoms): 92 to 177 s each on 16 vCPUs (AMD EPYC).", "optB88-vdW single point on a slab, with a search for lower electronic states, 2 runs (84 to 88 atoms): 29 to 57 s each on 16 vCPUs (AMD EPYC).", "RPBE single point on a slab, with a search for lower electronic states, 2 runs (84 to 88 atoms): 39 to 41 s each on 16 vCPUs (AMD EPYC).", "rev-vdW-DF2 force constants of an adsorbate by finite differences in the DFT code (88 atoms): 361 s on 16 vCPUs (AMD EPYC)."]}